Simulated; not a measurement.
{"formula": "AgHfF5", "space_group": "Immm", "property": "band gap", "method": {"name": "HSE06, without phonons or spin–orbit coupling, but for the values that name the coupling", "program": "dft", "known_error": "In our tests on ten ionic halides to which it gave 4 to 6 eV, HSE06 was 1.1 to 2.6 eV narrower than the measured band gap."}, "notes": ["The change that spin–orbit coupling makes to the gap is from HSE06 made self-consistent with it.", "Coordinates of k are in the reciprocal axes of the conventional cell."], "values": {"band_gap_eV": 4.83, "gap_type": "indirect", "valence_top_at": "zone-boundary point k = (0.5, 0, 0.5)", "conduction_bottom_at": "Γ", "least_direct_gap_eV": 5.25, "least_direct_gap_at": "Γ", "band_gap_with_spin_orbit_eV": 4.77, "least_direct_gap_with_spin_orbit_eV": 5.13}, "structure": {"cell": {"a": 4.124, "b": 6.981, "c": 8.601}, "sites": [["Ag", "2a", 0, 0, 0], ["Hf", "2c", 0.5, 0.5, 0], ["F", "2d", 0.5, 0, 0.5], ["F", "4h", 0, 0.284, 0.5], ["F", "4i", 0, 0, 0.2711]], "relaxed_in": "r²SCAN", "starting_structure": "a calculated one from the Alexandria database"}, "ground_state": {"method": "r²SCAN", "program": "dft", "energy_above_hull_meV_per_atom": 86, "band_gap_eV": 3.31, "band_gap_with_spin_orbit_eV": 3.25, "magnetic_order": "none"}, "run_times": {"this_property": ["HSE06 single point with band energies (7 atoms, 45 k-points, bands at 6 k-points): 20 s on 16 vCPUs (Intel Xeon).", "HSE06 single point (7 atoms, 32 k-points): 6 s on 16 vCPUs (AMD EPYC).", "HSE06+SOC single point (7 atoms, 32 k-points): 21 s on 16 vCPUs (AMD EPYC).", "Together these used 13 vCPU-minutes."]}}